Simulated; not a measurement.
{"film": "amorphous In–Ga–Zn oxide (In:Ga:Zn = 1:1:4)", "defect": "two H in an oxygen vacancy", "method": "Plane-wave PAW DFT in VASP 6.6.1, with the potentials In_d, Ga_d_GW, Zn, O and H, at 450 eV, in a periodic amorphous cell of about 72 metal atoms, made self-consistent at the one k-point (¼, ¼, ¼). Each run begins with a rough one in PBEsol, which in a charged cell gives a BRMIX warning, as it starts from neutral atoms. Every run is a single point at a structure that r²SCAN relaxed in our DFT code, in a cell that a learned potential had quenched. A defect's structure is a minimum from a search about one site. It needn't be the lowest there, nor its charge the stable one. The cell has one defect for about 100 O, and a uniform background cancels any charge. Its O are matched to the perfect film's by the least movement, which also names any vacant site, and a distance from the defect is from the nearest of that site and its H. r²SCAN and LAK are meta-GGAs, and HSE06 is a screened hybrid. A quadrupole coupling, as NMR sees it, is C_Q = eQV_zz/h, where V_zz is the largest principal value in size of the electric field gradient at the nucleus, with the atoms at rest and no spin. η is that tensor's asymmetry, from 0 to 1, and near 1 the sign of C_Q means little. Q is 2.85783 for ²H, −25.58 for ¹⁷O, 772 for ¹¹⁵In, 107 for ⁷¹Ga and 122 for ⁶⁷Zn, in mb (Pyykkö, Mol. Phys. 116, 1328, 2018), the last good to 8%. The cores are frozen, so their polarisation is left out. The atoms described are any H, any hydroxyl's O, the nearest metal to any H on metal and, where electrons are trapped, the nearby metal or pair of metals whose spheres gain most s electrons in r²SCAN. Beside an H, those must also match the metals that hold the electrons in our DFT code. If that leaves no O or no metal, the most changed one is added, which is that within 4 Å whose 1s level the defect moves most, up or down. In, Ga and Zn count as bonded to O within 2.65, 2.35 and 2.5 Å, and to H within 2.45, 2.2 and 2.25, and H to O within 1.3.", "film's_making": "The film is modelled by 6 cubic, periodic and stoichiometric cells of 156 atoms, with no surface and no hydrogen of their own. A learned potential cooled each from a melt, at 10 K/ps from 1,900 to 700 K, at no pressure. 2 more of this film's cells were dropped for beginning to crystallise. r²SCAN relaxed the cells to zero pressure, though a cube keeps a shear stress of about 1 GPa, and aged them: it put a vacancy (neutral, and +2) or a proton at each O, or a hydride beside each metal atom, relaxed, undid that and relaxed again, and kept any form that was over 0.04 eV lower with no O–O or metal–metal bond. A wider search can still find lower ones. A sputtered or ALD film isn't made so, and its structure may differ.", "known_errors": "Against PySCF's r²SCAN with all electrons in 11 small molecules, the gradients at In, Ga and Zn were on average 10 to 12% too small with the usual potentials, and 2 to 4% with semicore ones, which free the next s and p shells. With either they were about 4% too small at O, and 3% too large at H. In four cells of amorphous InGaZnO₄, semicore potentials raised In's by 10%, Ga's by 9% and Zn's by 4%. No value here is corrected for that. In five defects' cells with the usual potentials, a cutoff of 600 eV or four k-points moved an element's in r²SCAN by under 1% on average. No larger cell was tried, and no second code has repeated a film.", "lab_check": "Against seven measured couplings of Zn, Ga and O in crystalline oxides and hydroxides, r²SCAN's median miss was 20%, which misses our bar of 15%, LAK's 20% and HSE06's 18%. r²SCAN's were 20 to 26% too small at three Ga, 43% at the one Zn, and up to 17% too large at three O. With semicore potentials, which we tried afterwards, its median miss was 18%. We found none at In or H, or in a film.", "series": "Quadrupole couplings: pairs of H in oxygen vacancies in amorphous In–Ga–Zn oxide (In:Ga:Zn = 1:1:4)", "cell": {"name": "cell 1, site 83", "atoms_with_no_defect": "In12 Ga12 Zn48 O84", "side_Å": 12.49, "film's_density_g/cm³": 5.7}, "charge": "0", "hydrogen_is": "two H on metals", "metals_about_the_vacant_site_in_the_perfect_film": "Ga2Zn", "atoms_within_4_Å_of_the_defect_or_described_below,_by_their_numbers_in_this_cell,_xyz_in_Å": "the vacant site: 1.33 0.91 -1.46; H 155: 0.00 0.00 0.00; H 156: 1.63 0.62 -1.90; Ga 17: 2.67 1.58 -2.67; Ga 21: 0.68 1.38 0.49; Zn 40: 0.43 -0.71 -1.86; O 110: 0.47 2.75 -0.70; Zn 65: -2.09 -0.47 -0.53; O 129: -1.23 0.67 -2.10; O 131: 1.82 -1.79 -0.47; O 98: -1.12 -1.98 -1.38; O 124: -0.55 1.90 1.80; Zn 68: -0.80 0.04 2.56; O 93: 2.27 0.83 1.26; O 88: 1.03 -1.49 -3.58; O 78: 3.80 0.44 -3.63; O 127: 1.75 2.76 -3.74; O 152: -2.35 -0.51 1.50; O 83: 3.64 2.72 -1.61; Ga 23: -1.06 2.62 -1.88; O 153: 4.26 0.05 -0.51; Ga 18: 2.98 -0.76 0.56; Zn 26: 2.87 -1.23 -4.18; Zn 66: 0.14 -3.18 -0.54; O 103: 0.41 -1.41 3.07; O 121: -0.74 -3.35 1.19; Zn 53: 0.40 2.09 -5.01; In 5: 4.98 -0.89 -2.21; Zn 43: -2.31 2.68 1.13; Zn 27: 0.40 -0.75 -5.20; Zn 32: 4.76 1.86 -0.13; O 77: -2.66 2.73 -0.81; Zn 52: -2.45 -2.50 1.73; O 143: 3.78 -2.49 -2.97; Zn 71: 3.24 4.24 -0.56; Zn 63: 2.73 -3.19 -1.53", "about_this_form": ["The film doesn't go back once this defect is undone, so its changes include a lasting rearrangement."], "nuclei": [{"nucleus": "²H of atom 155", "is": "an H on metal", "neighbours_(and_how_many_O_each_metal_has)": "Ga at 1.61 Å (3 O), Zn at 2.04 Å (4 O), Zn at 2.21 Å (4 O); nearest O at 2.52 and 2.60 Å", "C_Q_MHz": {"r²SCAN": 0.064, "LAK": 0.067, "HSE06": 0.065}, "η": {"r²SCAN": 0.2, "LAK": 0.2, "HSE06": 0.21}}, {"nucleus": "²H of atom 156", "is": "an H on metal", "neighbours_(and_how_many_O_each_metal_has)": "Ga at 1.61 Å (3 O), Zn at 1.79 Å (4 O); nearest O at 2.71 and 2.76 Å", "C_Q_MHz": {"r²SCAN": 0.09, "LAK": 0.092, "HSE06": 0.092}, "η": {"r²SCAN": 0.11, "LAK": 0.12, "HSE06": 0.12}}, {"nucleus": "¹⁷O of atom 78", "is": "the most changed O within 4 Å", "neighbours_(and_how_many_O_each_metal_has)": "Ga at 1.87 Å (3 O), Zn at 1.98 Å (4 O), In at 2.28 Å (5 O), In at 2.57 Å (6 O)", "from_the_defect_Å": 2.77, "in_the_perfect_film": "Ga at 1.82 Å (4 O), Zn at 1.97 Å (5 O), In at 2.14 Å (5 O)", "moved_from_there_Å": 0.35, "in_the_perfect_film_in_r²SCAN": {"C_Q_MHz": -3.45, "η": 0.6}, "C_Q_MHz": {"r²SCAN": 2.11, "LAK": 1.93, "HSE06": 2.28}, "η": {"r²SCAN": 0.81, "LAK": 0.85, "HSE06": 0.77}}, {"nucleus": "⁷¹Ga of atom 21", "is": "the nearest metal to an H on metal", "neighbours": "O at 1.83, 1.85 and 1.87 Å; H at 1.61 Å; nearest metal Zn at 2.87 Å", "from_the_defect_Å": 1.61, "in_the_perfect_film": "O at 1.81, 1.85, 1.86 and 1.88 Å; nearest metal Zn at 3.10 Å", "moved_from_there_Å": 0.5, "in_the_perfect_film_in_r²SCAN": {"C_Q_MHz": -8.0, "η": 0.82}, "C_Q_MHz": {"r²SCAN": -13.6, "LAK": -13.5, "HSE06": -14.1}, "η": {"r²SCAN": 0.38, "LAK": 0.42, "HSE06": 0.38}}, {"nucleus": "⁷¹Ga of atom 17", "is": "the nearest metal to an H on metal", "neighbours": "O at 1.84, 1.84 and 1.87 Å; H at 1.61 Å; nearest metal Zn at 3.19 Å", "from_the_defect_Å": 1.61, "in_the_perfect_film": "O at 1.82, 1.85, 1.85 and 1.86 Å; nearest metal Zn at 3.11 Å", "moved_from_there_Å": 0.14, "in_the_perfect_film_in_r²SCAN": {"C_Q_MHz": -12.0, "η": 0.33}, "C_Q_MHz": {"r²SCAN": -7.7, "LAK": -7.6, "HSE06": -7.9}, "η": {"r²SCAN": 0.45, "LAK": 0.45, "HSE06": 0.46}}], "other_atoms_within_4_Å": {"columns": "the atom (and its neighbours), its distance from the defect in Å, C_Q in MHz in the perfect film in r²SCAN, the same here in r²SCAN, LAK and HSE06, and η here in r²SCAN", "rows": ["Zn 40 (4 O and 2 H, was 4 O) 1.79 27.0 10.7 11.2 11.1 0.77", "O 110 (Ga2Zn, was GaZn2) 2.17 3.85 4.76 4.54 4.87 0.42", "Zn 65 (4 O and 1 H, was 5 O) 2.21 13.5 19.6 20.1 20.0 0.58", "O 129 (Ga2Zn2) 2.52 3.55 -2.28 -2.20 -2.40 0.94", "O 131 (GaZn3, was GaZn2) 2.60 4.71 -3.81 -3.63 -3.98 0.70", "O 98 (Zn4) 2.66 -2.54 2.80 2.68 2.88 0.57", "O 124 (GaZn3) 2.68 -2.45 1.87 1.83 1.89 0.73", "Zn 68 (4 O) 2.68 21.4 36.3 37.0 36.5 0.16", "O 93 (Ga2Zn) 2.73 4.35 5.49 5.17 5.69 0.45", "O 88 (Zn4) 2.76 -2.15 -1.96 -1.87 -2.02 0.48", "O 127 (InGaZn) 2.82 5.38 5.38 5.00 5.63 0.42", "O 152 (Zn4) 2.83 -0.96 -1.22 -1.22 -1.19 0.95", "O 83 (GaZn3) 2.92 -2.42 -3.68 -3.51 -3.83 0.13", "Ga 23 (5 O, was 4 O) 2.97 32.8 10.0 10.0 -10.3 0.98", "O 153 (InGaZn) 3.03 5.41 5.64 5.29 5.81 0.13", "Ga 18 (4 O) 3.10 -9.2 -5.9 -6.1 -6.5 0.91", "Zn 26 (4 O, was 5 O) 3.18 6.0 -11.2 -11.6 -11.8 0.25", "Zn 66 (4 O) 3.23 14.3 26.3 26.8 26.8 0.72", "O 103 (Ga2Zn2, was Ga2Zn) 3.41 4.25 -3.50 -3.30 -3.63 0.38", "O 121 (GaZn3) 3.63 2.43 3.00 2.88 3.10 0.58", "Zn 53 (5 O, was 4 O) 3.65 18.8 -11.9 12.2 12.4 0.99", "In 5 (5 O) 3.69 209 -201 -199 -210 0.85", "Zn 43 (5 O) 3.72 -20.5 -26.4 -26.8 -27.1 0.83", "Zn 27 (4 O) 3.77 15.0 26.2 26.8 26.7 0.18", "Zn 32 (4 O) 3.80 -17.9 15.2 15.5 15.7 0.89", "O 77 (InGaZn2) 3.90 -1.83 -1.52 -1.42 -1.63 0.39", "Zn 52 (4 O) 3.90 10.4 -9.7 -10.0 -10.0 0.90", "O 143 (InZn3) 3.93 2.79 3.12 2.97 3.22 0.32", "Zn 71 (4 O, was 5 O) 3.95 -30.4 -28.8 -29.1 -30.2 0.45", "Zn 63 (4 O) 3.98 -13.9 -11.3 -11.5 -11.7 0.91"]}, "run_times": ["r²SCAN ground state, with core levels and field gradients, in VASP, 2 runs (156 to 157 atoms): 663 to 739 s each on 16 vCPUs (AMD EPYC).", "LAK ground state, with core levels and field gradients, in VASP (157 atoms): 662 s on 16 vCPUs (Intel Xeon).", "HSE06 ground state, with core levels and field gradients, in VASP (157 atoms): 3,258 s on 16 vCPUs (AMD EPYC)."]}